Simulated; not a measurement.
{"formula": "TiSnO3", "space_group": "I4/m", "property": "effective masses", "method": {"name": "r²SCAN+rVV10 without spin–orbit coupling or phonons, as the bare bands' conductivity masses, averaged over each edge's carriers at 300 K", "program": "The DFT code and BoltzTraP2 26.3.1", "known_error": "In our tests against HSE06 with spin–orbit coupling, r²SCAN's mean masses were 8% off for the electrons of 12 semiconductors and 13% off for the holes of nine, which were mostly too light."}, "notes": ["A carrier's mass is the harmonic mean over directions.", "The distance to the next band is the least at one k-point, among the states within 0.1 eV of the edge.", "Coordinates of k are in the reciprocal axes of the conventional cell.", "The remaining notes are on the crystal's structure and ground state.", "The gap in r²SCAN+rVV10 is typically 20 to 30% too narrow, by our tests."], "values": {"electron_mass_mₑ": 1.2, "electron_masses_by_direction_mₑ": {"in the ab plane": 2.3, "along c": 0.6}, "electron_density_of_states_mass_mₑ": 1.3, "effective_density_of_conduction_states_at_300_K_per_cm3": 3.9e+19, "conduction_bottom_at": "zone-boundary point k = (1, 0, 0)", "distance_to_the_next_conduction_band_eV": 0.73, "hole_mass_mₑ": 0.87, "hole_masses_by_direction_mₑ": {"in the ab plane": 0.69, "along c": 1.8}, "hole_density_of_states_mass_mₑ": 0.89, "effective_density_of_valence_states_at_300_K_per_cm3": 2.1e+19, "valence_top_at": "zone-boundary point k = (1, 0, 0)", "distance_to_the_next_valence_band_eV": 1.04}, "structure": {"cell": {"a": 12.272, "c": 3.739}, "sites": [["Ti", "8h", 0.0366, 0.3563, 0], ["Sn", "8h", 0.3261, 0.3611, 0], ["O", "8h", 0.0541, 0.7581, 0], ["O", "8h", 0.1055, 0.5233, 0], ["O", "8h", 0.1697, 0.2898, 0]], "relaxed_in": "r²SCAN+rVV10", "starting_structure": "a guess, made by putting other elements into another crystal's structure, and relaxing or resizing it with learned potentials"}, "ground_state": {"method": "r²SCAN+rVV10", "program": "dft", "energy_above_hull_meV_per_atom": 55, "magnetic_order": "none"}, "notes_on_the_results": {"notes": ["The remaining notes are on the crystal's structure and ground state.", "Another structure of this formula, one from the Materials Project in space group R-3, lies 28 meV per atom below the crystal."]}, "run_times": {"this_property": ["r²SCAN+rVV10 single point with band energies, 5 runs (20 atoms, 48 k-points): from 10 s (bands at 34 k-points) to 23 s (bands at 320 k-points) on 16 vCPUs (AMD EPYC), summing to 76 s.", "BoltzTraP2, band interpolation and Boltzmann transport (20 atoms, 2 bands, 276 irreducible k-points): 5 s on 4 vCPUs (Intel Xeon).", "Together these used 21 vCPU-minutes."]}}